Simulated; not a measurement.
{"formula": "Hf3CSe3", "space_group": "P2_1/m", "property": "band gap", "method": {"name": "HSE06, without phonons or spin–orbit coupling, but for the values that name the coupling", "program": "dft", "known_error": "In our tests HSE06 closed several narrow gaps, of up to 0.3 eV, and an optical one of 0.75 eV. A zero can also be false where the real crystal has a lower symmetry."}, "notes": ["The calculation keeps the crystal's symmetry, so it could miss a gap that needs orbitals or charges to order, or atoms to pair."], "values": {"band_gap_eV": 0.0, "band_gap_with_spin_orbit_eV": 0.0}, "structure": {"cell": {"a": 7.443, "b": 3.553, "c": 10.285, "beta": 90.93}, "sites": [["Hf", "2e", 0.0946, 0.25, 0.3929], ["Hf", "2e", 0.1172, 0.25, 0.8415], ["Hf", "2e", 0.6818, 0.25, 0.3795], ["C", "2e", 0.119, 0.25, 0.6217], ["Se", "2e", 0.141, 0.25, 0.1267], ["Se", "2e", 0.6199, 0.25, 0.6317], ["Se", "2e", 0.6256, 0.25, 0.1272]], "relaxed_in": "r²SCAN", "starting_structure": "a calculated one from the Alexandria database"}, "ground_state": {"method": "r²SCAN", "program": "dft", "energy_above_hull_meV_per_atom": 29, "band_gap_eV": 0.0, "band_gap_with_spin_orbit_eV": 0.0, "magnetic_order": "none"}, "notes_on_the_results": {"notes": ["The valence and conduction bands overlap, by at least 0.34 eV.", "When HSE06 is made self-consistent with spin–orbit coupling, any gap is still under 0.05 eV."]}, "run_times": {"this_property": ["HSE06 single point with band energies (14 atoms, 72 k-points, bands at 10 k-points): 2.0 min on 16 vCPUs (Intel Xeon).", "HSE06+SOC single point with band energies (14 atoms, 72 k-points, bands at 2 k-points): 25 min on 16 vCPUs (Intel Xeon).", "Together these used 7.2 vCPU-hours."]}}